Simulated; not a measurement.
{"formula": "C18H20CuN2O4", "space_group": "P-1", "property": "electric field gradients and quadrupole couplings", "method": {"name": "r²SCAN+rVV10", "program": "dft", "known_error": "In our tests on 74 crystals, none a known magnet or with a U, 83 quadrupole couplings lay typically 10% from the measured ones, but small ones can be far off, and in four salts with nearly degenerate d orbitals Fe's Mössbauer splittings were mostly 1.6 to 3 times too large."}, "notes": ["The gradients are for atoms at rest. Vzz is the tensor's principal value of largest size. A coupling is the size of eQVzz/h, for the isotope's tabulated quadrupole moment Q (Stone, IAEA, INDC(NDS)-0833, 2021). A site's number counts its element's sites in the structure's order.", "The gradients are those of the magnetic state, whose order, uneven filling of the orbitals or slight distortion can give a site a gradient or an asymmetry that the structure's symmetry forbids. Where it makes a site's atoms differ, the largest is given. An NQR line leaves out the hyperfine field of that order, which would split it.", "Our tests had no ²H, and no ¹⁴N in a molecule. Where water or a CH₃, NH₃ or NH₄ group turns, a measured coupling is an average, and can be far smaller.", "The remaining notes are on the crystal's structure and ground state.", "r²SCAN binds monovalent Cu in oxides too weakly against divalent Cu and the metal, by about 0.1 eV for each Cu atom in our test against measurement. So it makes Cu₂O unstable against CuO and Cu, though the real one is stable.", "Without a U, the gap in r²SCAN+rVV10 of a compound with moments on an open d shell can be several times too narrow.", "r²SCAN+rVV10 can choose the wrong magnetic order, or give one to a crystal that really has none."], "caution": "Some of these results are doubtful; see the notes after them.", "values": {"sites": {"N": {"Vzz_1e21_V_per_m2": 9.2, "asymmetry": 0.45, "isotope": "14N", "quadrupole_coupling_size_MHz": 4.55, "highest_NQR_line_MHz": 3.92}, "H1": {"Vzz_1e21_V_per_m2": 2.82, "asymmetry": 0.04, "isotope": "2H", "quadrupole_coupling_size_MHz": 0.195, "highest_NQR_line_MHz": 0.148}, "H2": {"Vzz_1e21_V_per_m2": 2.8, "asymmetry": 0.03, "isotope": "2H", "quadrupole_coupling_size_MHz": 0.193, "highest_NQR_line_MHz": 0.147}, "H3": {"Vzz_1e21_V_per_m2": 2.85, "asymmetry": 0.26, "isotope": "2H", "quadrupole_coupling_size_MHz": 0.197, "highest_NQR_line_MHz": 0.161}, "H4": {"Vzz_1e21_V_per_m2": 2.7, "asymmetry": 0.03, "isotope": "2H", "quadrupole_coupling_size_MHz": 0.187, "highest_NQR_line_MHz": 0.141}, "H5": {"Vzz_1e21_V_per_m2": 2.9, "asymmetry": 0.08, "isotope": "2H", "quadrupole_coupling_size_MHz": 0.2, "highest_NQR_line_MHz": 0.154}, "H6": {"Vzz_1e21_V_per_m2": 2.8, "asymmetry": 0.03, "isotope": "2H", "quadrupole_coupling_size_MHz": 0.194, "highest_NQR_line_MHz": 0.147}, "H7": {"Vzz_1e21_V_per_m2": 2.85, "asymmetry": 0.08, "isotope": "2H", "quadrupole_coupling_size_MHz": 0.197, "highest_NQR_line_MHz": 0.151}, "H8": {"Vzz_1e21_V_per_m2": 2.89, "asymmetry": 0.06, "isotope": "2H", "quadrupole_coupling_size_MHz": 0.2, "highest_NQR_line_MHz": 0.153}, "H9": {"Vzz_1e21_V_per_m2": 2.72, "asymmetry": 0.03, "isotope": "2H", "quadrupole_coupling_size_MHz": 0.188, "highest_NQR_line_MHz": 0.143}, "H10": {"Vzz_1e21_V_per_m2": 2.85, "asymmetry": 0.03, "isotope": "2H", "quadrupole_coupling_size_MHz": 0.197, "highest_NQR_line_MHz": 0.149}, "Cu": {"Vzz_1e21_V_per_m2": 3.65, "asymmetry": 0.99, "isotope": "63Cu", "quadrupole_coupling_size_MHz": 19.4, "highest_NQR_line_MHz": 11.2}, "C1": {"Vzz_1e21_V_per_m2": 0.65, "asymmetry": 0.14}, "C2": {"Vzz_1e21_V_per_m2": 2.24, "asymmetry": 0.41}, "C3": {"Vzz_1e21_V_per_m2": -3.03, "asymmetry": 0.45}, "C4": {"Vzz_1e21_V_per_m2": 2.71, "asymmetry": 0.26}, "C5": {"Vzz_1e21_V_per_m2": 3.12, "asymmetry": 0.18}, "C6": {"Vzz_1e21_V_per_m2": 2.83, "asymmetry": 0.51}, "C7": {"Vzz_1e21_V_per_m2": 1.95, "asymmetry": 0.43}, "C8": {"Vzz_1e21_V_per_m2": 1.24, "asymmetry": 0.76}, "C9": {"Vzz_1e21_V_per_m2": -1.18, "asymmetry": 0.7}, "O1": {"Vzz_1e21_V_per_m2": 12.9, "asymmetry": 0.09, "isotope": "17O", "quadrupole_coupling_size_MHz": 7.99, "highest_NQR_line_MHz": 2.39}, "O2": {"Vzz_1e21_V_per_m2": 21.3, "asymmetry": 0.69, "isotope": "17O", "quadrupole_coupling_size_MHz": 13.2, "highest_NQR_line_MHz": 3.68}}}, "structure": {"cell": {"a": 6.2, "b": 7.882, "c": 8.506, "alpha": 71.92, "beta": 79.29, "gamma": 86.71}, "sites": [["N", "2i", 0.216, 0.9023, 0.8538], ["H", "2i", 0.0157, 0.5367, 0.3408], ["H", "2i", 0.0694, 0.5661, 0.1232], ["H", "2i", 0.0383, 1.0128, 0.6987], ["H", "2i", 0.0851, 0.62, 0.7378], ["H", "2i", 0.2389, 0.3504, 0.0387], ["H", "2i", 0.2756, 0.176, 0.2649], ["H", "2i", 0.3159, 0.7962, 0.4442], ["H", "2i", 0.3326, 0.3658, 0.5265], ["H", "2i", 0.4427, 0.3575, 0.2474], ["H", "2i", 0.4892, 0.1424, 0.3832], ["Cu", "1a", 0, 0, 0], ["C", "2i", 0.0544, 0.4777, 0.763], ["C", "2i", 0.2614, 0.3708, 0.7819], ["C", "2i", 0.3364, 0.8168, 0.1857], ["C", "2i", 0.3372, 0.317, 0.9333], ["C", "2i", 0.3888, 0.3272, 0.646], ["C", "2i", 0.4035, 0.8257, 0.8783], ["C", "2i", 0.4151, 0.7628, 0.3385], ["C", "2i", 0.4423, 0.2142, 0.2635], ["C", "2i", 0.4643, 0.7761, 0.0443], ["O", "2i", 0.1492, 0.9037, 0.1822], ["O", "2i", 0.173, 0.9389, 0.6922]], "relaxed_in": "r²SCAN+rVV10", "starting_structure": "a measured one from the Crystallography Open Database"}, "ground_state": {"method": "r²SCAN+rVV10", "program": "dft", "energy_above_hull_meV_per_atom": 229, "magnetic_order": "ferromagnetic", "kind_of_order_is_decided_in_this_method": false}, "notes_on_the_results": {"notes": ["By Löwdin's projections, Cu's d orbitals hold 9.32 electrons, and dxy + dx²−y² − (dxz + dyz)/2 − dz² is +0.28, with z along the axis of Vzz. These counts move charge from anions to cations, so they compare only between sites with like neighbours, and to about 0.03 electron. A positive imbalance makes Vzz more positive, but uneven p orbitals, which aren't counted, often outweigh it.", "Where the asymmetry is near 1, Vzz's sign and axis say little.", "The remaining notes are on the crystal's structure and ground state.", "The magnetic order is undecided, since the lowest states are too close to rank with confidence.", "The gap depends on the order: in r²SCAN+rVV10 and on the same k-points, another state, with opposed spins and no net moment, has a gap that is 0.06 eV wider."]}, "run_times": {"this_property": ["r²SCAN+rVV10 single point with electric field gradients (45 atoms, 120 k-points, spin-polarised): 60 s on 16 vCPUs (AMD EPYC).", "r²SCAN+rVV10 single point (45 atoms, 120 k-points, spin-polarised): 71 s on 16 vCPUs (AMD EPYC).", "Together these used 35 vCPU-minutes."]}}